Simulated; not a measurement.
{"formula": "Nb4FeSi", "space_group": "P4/mcc", "property": "electric field gradients and quadrupole couplings", "method": {"name": "r²SCAN", "program": "dft", "known_error": "In our tests on 74 crystals, none a known magnet or with a U, 83 quadrupole couplings lay typically 10% from the measured ones, but small ones can be far off, and in four salts with nearly degenerate d orbitals Fe's Mössbauer splittings were mostly 1.6 to 3 times too large."}, "notes": ["The gradients are for atoms at rest. Vzz is the tensor's principal value of largest size. A coupling is the size of eQVzz/h, for the isotope's tabulated quadrupole moment Q (Stone, IAEA, INDC(NDS)-0833, 2021).", "The gradients are those of the magnetic state, whose order, uneven filling of the orbitals or slight distortion can give a site a gradient or an asymmetry that the structure's symmetry forbids. Where it makes a site's atoms differ, the largest is given. An NQR line leaves out the hyperfine field of that order, which would split it.", "The remaining notes are on the crystal's structure and ground state.", "A real form can lie above another if it is made at high pressure or temperature. DFT can also misrank two forms, as r²SCAN puts rutile above anatase, and hcp Co above bcc.", "r²SCAN puts the magnetic metals Cr, Fe and Co too low in energy beside many of their compounds, so one that has been made can seem unstable, most of all where that element is among its competing phases.", "r²SCAN can give a metal moments that are too large, or that the real one lacks, and can choose the wrong order."], "caution": "Some of these results are doubtful; see the notes after them.", "values": {"sites": {"Nb": {"Vzz_1e21_V_per_m2": 4.46, "asymmetry": 0.16, "Vzz_axis": "at right angles to c", "isotope": "93Nb", "quadrupole_coupling_size_MHz": 34.5, "highest_NQR_line_MHz": 5.74}, "Fe": {"Vzz_1e21_V_per_m2": 0.83, "asymmetry": 0.0}, "Si": {"Vzz_1e21_V_per_m2": 3.68, "asymmetry": 0.0}}}, "structure": {"cell": {"a": 6.244, "c": 4.981}, "sites": [["Nb", "8m", 0.1557, 0.3354, 0], ["Fe", "2a", 0, 0, 0.25], ["Si", "2c", 0.5, 0.5, 0.25]], "relaxed_in": "r²SCAN", "starting_structure": "a calculated one from the Materials Project"}, "ground_state": {"method": "r²SCAN", "program": "dft", "energy_above_hull_meV_per_atom": 79, "magnetic_order": "antiferromagnetic"}, "notes_on_the_results": {"notes": ["By Löwdin's projections, Nb's d orbitals hold 4.33 electrons, and dxy + dx²−y² − (dxz + dyz)/2 − dz² is 0.00, with z along the axis of Vzz. These counts move charge from anions to cations, so they compare only between sites with like neighbours, and to about 0.03 electron. A positive imbalance makes Vzz more positive, but uneven p orbitals, which aren't counted, often outweigh it.", "At Fe and Si, a coarser mesh of k-points may change the gradient by up to a quarter, or by 0.04 × 10²¹ V/m² where it is small.", "The remaining notes are on the crystal's structure and ground state.", "Another structure of this formula, one from Alexandria in space group I422, lies 61 meV per atom below the crystal."]}, "run_times": {"this_property": ["r²SCAN single point with electric field gradients, 2 runs (24 atoms, spin-polarised): 28 s (250 k-points) and 46 s (450 k-points) on 16 vCPUs (AMD EPYC).", "r²SCAN single point (24 atoms, 224 k-points, spin-polarised): 57 s on 16 vCPUs (AMD EPYC).", "Together these used 35 vCPU-minutes."]}}